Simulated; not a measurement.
{"formula": "LaNbO4", "space_group": "I4_1/a", "property": "large polarons", "method": {"name": "r²SCAN, by Fröhlich's model and Feynman's solution of it, from the band masses, the Born charges and the vibrations at Γ", "program": "dft", "known_error": "In our tests on six simple semiconductors and halides, the electrons' coupling lay within 20% of the value that follows from measurements in five (listed by Devreese, arXiv:cond-mat/0004497) and was half of it in CuCl (whose measured phonon we took from memory), and holes, edges of d or f bands and compounds of Pb, Bi or Po weren't tested."}, "notes": ["Masses are in electron masses, at the polar phonons' energy from each band edge, and α is the Fröhlich coupling. The model leaves out short-range forces, which can trap a carrier whatever its α.", "Here k is in the reciprocal vectors of the cell that is given.", "The remaining notes are on the crystal's structure and ground state.", "In a wide-gap oxide of Ti, V, Nb, Ta, Mo or W, the gap in r²SCAN is typically 0 to 15% below the measured edge of absorption, by our tests."], "structure": {"origin_choice": 2, "cell": {"a": 5.406, "c": 11.625}, "sites": [["La", "4a", 0, 0.25, 0.125], ["Nb", "4b", 0, 0.25, 0.625], ["O", "16f", 0.1609, 0.0067, 0.7109]], "relaxed_in": "r²SCAN", "starting_structure": "a calculated one from the Materials Project"}, "values": {"electron_frohlich_coupling": null, "electron_polaron_binding_meV": null, "electron_polaron_mass_m_e": null, "hole_frohlich_coupling": null, "hole_polaron_binding_meV": null, "hole_polaron_mass_m_e": null, "mean_longitudinal_polar_phonon_meV": 61}, "ground_state": {"method": "r²SCAN", "program": "dft", "energy_above_hull_meV_per_atom": 0, "magnetic_order": "none"}, "notes_on_the_results": {"notes": ["ε∞ is 4.33 and ε₀ is 16.8, and 1/ε∞ − 1/ε₀, as a mean over directions, is 0.171. The longitudinal polar modes that screen most lie between 29 and 102 meV. One mean stands for them only roughly.", "Electrons, at a point near k = (0.42, 0.51, 0.34): the conductivity mass is 1.1, and α uses ⟨√m⟩² = 7.1. Summed over the polar modes, α is 7.00, and with a mean phonon of 62 meV the length √(ħ/2mω) is 3.0 Å. The polaron is bound by 500 meV, and its mass is 1.8. With the band's anisotropy, the coupling is taken to add to the polaron's mass as α = 2.52 would in a round band. By direction and band, the masses run from about 3.4 to 130 or more, so one mass stands for them only roughly. The polaron's binding and mass are unsure, since so strongly coupled a carrier may well trap itself and hop, which a large polaron's model doesn't describe. Another valley, 0.08 eV further from the gap, is left out. None of these numbers for the electrons counts as a value, since in some directions their band turns back short of the energy at which its mass is fitted, which can make the conductivity mass several times too light.", "Holes, at a point near k = (0.02, 0.34, 1): the conductivity mass is 2.7, and α uses ⟨√m⟩² = 2.9. Summed over the polar modes, α is 4.51, and with a mean phonon of 61 meV the length √(ħ/2mω) is 4.6 Å. The polaron is bound by 296 meV, and its mass is 9.8. So heavy a carrier, with so short a length, may really be a small polaron, which this model doesn't describe. None of these numbers for the holes counts as a value, since in r²SCAN another valley, or a flat stretch of the band, lies within 0.05 eV of their edge, and the model leaves that out."]}, "run_times": {"this_property": ["r²SCAN DFPT Γ-point phonons, permittivity and Born charges with their ground state (12 atoms, 75 k-points): 65 s on 16 vCPUs (AMD EPYC).", "r²SCAN single point with band energies, 2 runs (12 atoms, 75 k-points): 5 s (bands at 197 k-points) and 8 s (bands at 393 k-points) on 16 vCPUs (AMD EPYC).", "r²SCAN single point with band energies, 6 runs (12 atoms, 75 k-points): from 2 s (bands at 1 k-point) to 3 s (bands at 6 k-points) on 4 vCPUs (AMD EPYC), summing to 14 s.", "Together these used 22 vCPU-minutes."]}}